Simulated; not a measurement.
{"reaction": "[Cu(H₂O)₄]⁺ + C₃H₃N₂⁻ ⇌ [Cu(C₃H₄N₂)(OH)] + 3 H₂O", "what": "Binding of C₃H₃N₂⁻, to give Cu(I) with 1 × pyrazole, at a net charge of 0", "ligand": {"name": "pyrazole", "as_a_neutral_molecule": "C₃H₄N₂", "SMILES_without_its_movable_protons,_and_with_its_donors_numbered": "c1cc[n-:1][n:2]1"}, "about": "An equilibrium in water at 25 °C and infinite dilution, of the sort that decides what wet etches, cleans and polishes dissolve and keep in solution. A complex here has one central atom, and is given in its lowest form found, with whatever number of bound waters that has. Ions and ligands are crossed to fill series, so many of these species would really precipitate, polymerise or react further, or form too slowly to be seen, and none of that is considered.", "series": ["Binding of C₃H₃N₂⁻, to give M(I) with 1 × pyrazole, at a net charge of 0", "Binding of L, with a charge of −1, to give Cu(I) with 1 × L, at a net charge of 0", "Binding of C₃H₃N₂⁻, to give Cu(I) with n × pyrazole, at a net charge of +1 − n"], "method": {"solvent": "There are two models of the water, both inside a continuum. The fuller one gives each solute 12 explicit outer waters, beyond any that are bound to its centre. The other has no outer waters. The continuum has no hydrogen bonds, and hydrates small or highly charged ions too weakly, so without outer waters a reaction that neutralises charge is often too favourable by many powers of ten.", "structures": "The learned potential OrbMol-v2, with a cheap continuum and corrections from DFT, searched the number of bound waters, the donors, the protons' places, the shape and the conformation. The lowest forms were then relaxed in B3LYP-D4 by PySCF, in C-PCM water with SMD's radii, with def2-SVP on H to F, def2-TZVP on heavier atoms (less the main groups' f functions), and diffuse functions on N, chalcogens and halogens. They were ranked by their free energy in ωB97M-V, the main method, less 8 kJ/mol for each bound water, which is our estimate of its gain from outer waters. The lowest was given outer waters, as were any close second and any likely form with one or two more bound waters, which may last only among outer ones. The lowest of those was then taken, by that method and the potential's vibrations, or by DFT's own where those were in doubt. It's used in every method. The model with no outer waters uses the form from which that cluster was begun, which needn't be its own lowest. Except under its clusters, a species is described below as it is with no outer waters.", "outer_waters": "The learned potential searched about 250 arrangements of the outer waters on that form, and B3LYP-D4 relaxed the whole of the likeliest cluster in which the solute keeps its protons and ligands. Its vibrations are from one-sided differences of DFT's forces, less the potential's estimate of their anharmonic error. A solute X has the chemical potential of X(H₂O)₁₂, less that of (H₂O)₁₂ at a twelfth of the liquid's concentration. One minimum so stands for the liquid's many arrangements. Bound waters may come off as it relaxes, which leaves more than 12 outer ones, and those further ones are subtracted at water's own chemical potential. The solute's conformation isn't searched again among the waters, so it may keep an inner hydrogen bond that they would really open. A free ligand, or an ion with only water's ligands, usually has the mean of two or three independent searches. Any CCSD(T) value with outer waters is ωB97M-V's, plus what CCSD(T) changes in the reaction without them, in which each proton is for this counted as H₃O⁺ less H₂O. There is none if a species has another form among the waters.", "free_energies": "All methods share the terms for nuclear motion: a rigid rotor with B3LYP-D4's unscaled harmonic vibrations, from differences of its forces, with Grimme's free-rotor entropy for modes under about 100 cm⁻¹. Small imaginary wavenumbers, which waters' nearly free turns often give, count as real. The terms include the spin's multiplicity and the symmetry number, which for a complex and its clusters is that of its donors on the nearest ideal polyhedron, halved if it's chiral and its ligand isn't. A linear complex has the whole molecule's, if that is larger. Other forms, conformers and orbital degeneracy aren't counted. Solutes are at 1 mol/L, and water is the pure liquid.", "energies": "Final energies are single points by PySCF, in the def2-TZVPD basis with density fitting, in SMD's continuum of water at 25 °C, with SMD18's radii for Br and I and at least 2 Å for each metal. Elements past Kr have def2's scalar-relativistic core potentials, and there is no other relativity, no spin–orbit coupling and no counterpoise correction. The second continuum is C-PCM, with 1.2 times the van der Waals radii (1.32 Å for H, and at least 2.4 Å for metals) and no surface tensions. The values in a vacuum are on the same structures. There most ions with two or more negative charges don't bind their last electrons, which only the basis holds in. CCSD(T) is a composite estimate of its basis limit in a vacuum, with ωB97M-V's solvation energy added: Hartree–Fock in quadruple zeta, MP2's correlation extrapolated from triple and quadruple zeta (both by PySCF), and Psi4's DLPNO-CCSD(T) less its local MP2 in triple zeta, with its normal cut-offs, but for a tight one on pairs and looser ones on triples. The bases are jun-cc-pV(n+d)Z for H, B to F and Al to Cl, cc-pwCVnZ for the d block, and aug-cc-pwCVnZ less its highest diffuse shell for the heavier p block, with core potentials from Cu on. The d block's outer cores and the heavier p block's d shells are correlated, and other cores are frozen. On 14 small reactions of ours, the local approximation was 0.014 eV (0.6% of their mean size) from canonical CCSD(T) on average, and at most 0.04 eV (3%), and bound every complex a little too weakly.", "water": "With outer waters, a water molecule's chemical potential is the step from (H₂O)₁₂ to (H₂O)₁₃, by the means of about 16 searches of each. Without them, it's that of one molecule in the continuum, at 55.34 mol/L.", "properties": "Charges, spins and Wiberg's bond orders are of ωB97M-V's orbitals in SMD, in intrinsic atomic orbitals that are built on the free atoms' Hartree–Fock orbitals. The frontier levels are that calculation's too, where the lowest empty one is often a diffuse state, and the dipole is about the centre of mass.", "tests": "Of 464 species that were searched again with twice the starts, 13 came out over 14 kJ/mol lower with outer waters, which is 2.5 powers of ten in a constant, and 13 as much higher. The largest fall was 25 kJ/mol. Of 925 searches of outer waters on ions that had several, 1 ended over 25 kJ/mol above their middle one, or the lower of two. Such a stray is left out, but wouldn't be noticed in a complex with a ligand, which nearly always has only one. In 189 reactions with no outer waters, ωB97M-V/def2-QZVPPD was 2.9 kJ/mol from the main method on average (4.2% of their free energies' mean size). In 189 reactions with no outer waters, ωB97M-V by Psi4 was 0.9 kJ/mol from the main method on average (1.3% of their free energies' mean size).", "runs": "The runs below include those on rival forms, whose warnings needn't apply to the forms that are used."}, "results": [{"model": "with 12 outer waters", "equation": "[Cu(H₂O)₄]⁺ + C₃H₃N₂⁻ ⇌ [Cu(C₃H₄N₂)(OH)] + 3 H₂O", "known_error": "Against 553 binding constants that were measured, or follow from measured constants, ωB97M-V's values with 12 outer waters were 2.5 powers of ten off on average (50% of their mean size), with a mean error of +1.8. The other methods' average misses were: PBE0-D3(BJ) 3.3, r²SCAN-D4 2.9, CCSD(T) 2.5 (on 131). Between like-charged cases that differ only in the ion or the ligand, the 2741 changes were off by 67% of their measured mean size, and 92% of the 1754 of a power of ten or more had the right sign. Within one oxidation state, the 2708 changes were off by 67% of their measured mean size, and 92% of the 1736 of a power of ten or more had the right sign. The check of ωB97M-V, whose marks were 2 powers of ten, 50% and 85%, was missed. For the 270 with a ligand that we class, like this one, as binding by one donor, the mean error was +0.3, with a standard deviation of 1.9. For the 47 with this case's charges, the mean error was +0.0, with a standard deviation of 2.1. For the 5 with this ion, the mean error was −1.1, with a standard deviation of 1.3. Too few have this ligand to give an error for those.", "scatter": "Independent searches of one solute's outer waters scatter by about 6 kJ/mol, which here is a standard deviation of about 1.4 in the value.", "log₁₀ K of binding": {"ωB97M-V": 10.3, "PBE0-D3(BJ)": 11.6, "r²SCAN-D4": 11.7, "CCSD(T)": 14.9}, "agreement": "The 4 methods agree in sign, and span 4.6, or 45% of ωB97M-V's value. They share the structures and the model of the water, whose errors aren't in that spread."}, {"model": "with no outer waters", "equation": "[Cu(H₂O)₄]⁺ + C₃H₃N₂⁻ ⇌ [Cu(C₃H₄N₂)(OH)] + 3 H₂O", "known_error": "Against 553 binding constants that were measured, or follow from measured constants, ωB97M-V's values with no outer waters were 9.3 powers of ten off on average (185% of their mean size), with a mean error of +9.3. The other methods' average misses were: PBE0-D3(BJ) 10.0, r²SCAN-D4 10.1, LC-ωPBE-D3(BJ) 10.4, CCSD(T) 9.1 (on 188). Between like-charged cases that differ only in the ion or the ligand, the 2741 changes were off by 121% of their measured mean size, and 93% of the 1754 of a power of ten or more had the right sign. Within one oxidation state, the 2708 changes were off by 120% of their measured mean size, and 93% of the 1736 of a power of ten or more had the right sign. The check of ωB97M-V, whose marks were 2 powers of ten, 50% and 85%, was missed. For the 270 with a ligand that we class, like this one, as binding by one donor, the mean error was +6.9, with a standard deviation of 5.1. For the 47 with this case's charges, the mean error was +7.4, with a standard deviation of 4.2. For the 5 with this ion, the mean error was +1.9, with a standard deviation of 2.8. Too few have this ligand to give an error for those.", "log₁₀ K of binding": {"ωB97M-V": 18.3, "PBE0-D3(BJ)": 20.5, "r²SCAN-D4": 22.0, "LC-ωPBE-D3(BJ)": 22.4, "CCSD(T)": 22.9}, "agreement": "The 5 methods agree in sign, and span 4.6, or 25% of ωB97M-V's value. They share the structures and the model of the water, whose errors aren't in that spread.", "in_another_continuum": {"ωB97M-V in C-PCM": 17.1}}], "free_energy's_parts_kJ_per_mol": {"ωB97M-V energy in a vacuum": -450.7, "ωB97M-V SMD solvation": 369.1, "B3LYP-D4 nuclear motion, with spin and symmetry": -22.9, "total with no outer waters": -104.6, "ωB97M-V change to the model with outer waters": 45.9, "total with 12 outer waters": -58.7}, "species": [{"species": "[Cu(H₂O)₄]⁺", "spin": "singlet", "coordination_number": 4, "shape": "tetrahedral", "bonds_to_the_centre": [{"donor": "H₂O", "B3LYP-D4_lengths_Å": [2.13, 2.135, 2.158, 2.171], "ωB97M-V_bond_orders": [0.12, 0.11, 0.1, 0.1]}], "ωB97M-V_charges_e": {"Cu": 0.76, "H₂O, on average": 0.06}, "most_positive_proton": {"on": "O", "ωB97M-V_charge_e": 0.43, "B3LYP-D4_bond_length_Å": 0.97}, "ωB97M-V_levels_eV": {"highest filled": -8.526, "lowest empty": 0.333}, "ωB97M-V_dipole_D": 4.19, "ωB97M-V_SMD_solvation_energy_kJ_per_mol": -285.2, "CCSD_T1_diagnostic": 0.0129, "B3LYP-D4_zero_point_energy_kJ_per_mol": 247.7, "B3LYP-D4_symmetric_stretch_of_the_bonds_to_the_centre_cm⁻¹": 277, "symmetry_number": 12, "searched": {"relaxations by the learned potential": 264, "constitutions ranked by DFT": 9, "forms that DFT began to relax": 6}, "other_forms": [{"form": "[Cu(H₂O)₃]⁺", "spin": "singlet", "shape": "T-shaped", "donors": {"H₂O": 3}, "free_energy_above_it_with_no_outer_waters_kJ_per_mol": {"ωB97M-V": -3.2, "PBE0-D3(BJ)": -3.8, "r²SCAN-D4": -4.4, "LC-ωPBE-D3(BJ)": -6.5}}, {"form": "[Cu(H₂O)₂]⁺", "spin": "singlet", "shape": "linear", "donors": {"H₂O": 2}, "free_energy_above_it_with_no_outer_waters_kJ_per_mol": {"ωB97M-V": -0.9, "PBE0-D3(BJ)": -2.3, "r²SCAN-D4": 0.8, "LC-ωPBE-D3(BJ)": -6.2}}], "forms_compared_with_outer_waters": {"about": "Each is from its own search, and as DFT left it. Their free energies are by ωB97M-V and the learned potential's vibrations, and are unsure by about 10 kJ/mol. ", "forms": [{"form": "[Cu(H₂O)₄]⁺", "spin": "singlet", "shape": "tetrahedral", "donors": {"H₂O": 4}, "free_energy_kJ_per_mol": 0}, {"form": "[Cu(H₂O)₃]⁺", "spin": "singlet", "shape": "trigonal planar", "donors": {"H₂O": 3}, "free_energy_kJ_per_mol": 6}]}, "its_clusters_with_outer_waters": [{"hydrogen_bonds_given_to_the_outer_waters": 8, "hydrogen_bonds_taken_from_them": 4, "ωB97M-V_charge_on_them_e": 0.31, "B3LYP-D4_bonds_to_the_centre_Å": {"H₂O": [2.062, 2.175, 2.176, 2.201]}, "ωB97M-V_chemical_potential_less_that_with_no_outer_waters_kJ_per_mol": -1.8}, {"hydrogen_bonds_given_to_the_outer_waters": 8, "hydrogen_bonds_taken_from_them": 4, "ωB97M-V_charge_on_them_e": 0.32, "B3LYP-D4_bonds_to_the_centre_Å": {"H₂O": [2.064, 2.183, 2.183, 2.208]}, "ωB97M-V_chemical_potential_less_that_with_no_outer_waters_kJ_per_mol": -3.8}]}, {"species": "C₃H₃N₂⁻", "spin": "singlet", "ωB97M-V_most_negative_donor's_charge_e": -0.42, "ωB97M-V_levels_eV": {"highest filled": -8.296, "lowest empty": 1.529}, "ωB97M-V_dipole_D": 5.04, "ωB97M-V_SMD_solvation_energy_kJ_per_mol": -266.8, "CCSD_T1_diagnostic": 0.0121, "B3LYP-D4_zero_point_energy_kJ_per_mol": 150.2, "symmetry_number": 2, "searched": {"relaxations by the learned potential": 132, "constitutions ranked by DFT": 1, "forms that DFT began to relax": 1}, "its_clusters_with_outer_waters": [{"hydrogen_bonds_given_to_the_outer_waters": 0, "hydrogen_bonds_taken_from_them": 4, "ωB97M-V_charge_on_them_e": -0.35, "ωB97M-V_chemical_potential_less_that_with_no_outer_waters_kJ_per_mol": -16.6}, {"hydrogen_bonds_given_to_the_outer_waters": 0, "hydrogen_bonds_taken_from_them": 4, "ωB97M-V_charge_on_them_e": -0.35, "ωB97M-V_chemical_potential_less_that_with_no_outer_waters_kJ_per_mol": -19.3}, {"hydrogen_bonds_given_to_the_outer_waters": 0, "hydrogen_bonds_taken_from_them": 4, "ωB97M-V_charge_on_them_e": -0.35, "ωB97M-V_chemical_potential_less_that_with_no_outer_waters_kJ_per_mol": -20.1}]}, {"species": "[Cu(C₃H₄N₂)(OH)]", "spin": "singlet", "coordination_number": 2, "shape": "linear", "opposite_each_other": ["OH and ring N of C₃H₄N₂"], "bonds_to_the_centre": [{"donor": "ring N of C₃H₄N₂", "B3LYP-D4_lengths_Å": [1.887], "ωB97M-V_bond_orders": [0.28]}, {"donor": "OH", "B3LYP-D4_lengths_Å": [1.841], "ωB97M-V_bond_orders": [0.3]}], "ωB97M-V_charges_e": {"Cu": 0.68, "C₃H₄N₂": 0.14, "OH": -0.82}, "the_ligands'_movable_protons_are_on": {"ring N": 1}, "most_positive_proton": {"on": "N", "ωB97M-V_charge_e": 0.377, "B3LYP-D4_bond_length_Å": 1.018}, "ωB97M-V_levels_eV": {"highest filled": -8.969, "lowest empty": 0.826}, "ωB97M-V_dipole_D": 11.09, "ωB97M-V_SMD_solvation_energy_kJ_per_mol": -90.6, "CCSD_T1_diagnostic": 0.0188, "B3LYP-D4_zero_point_energy_kJ_per_mol": 223.7, "symmetry_number": 1, "searched": {"relaxations by the learned potential": 528, "constitutions ranked by DFT": 24, "forms that DFT began to relax": 14}, "B3LYP-D4_harmonic_wavenumbers_cm⁻¹": "53 79 95 185 230 276 552 567 625 674 687 778 890 920 935 964 1052 1075 1140 1199 1289 1390 1443 1516 1565 3262 3271 3283 3601 3800", "B3LYP-D4_atoms_Å": "Cu 0.000 0.000 0.000; C 2.287 2.965 -1.534; C 1.544 3.751 -0.661; C 0.668 2.856 -0.023; N 0.865 1.608 -0.477; N 1.851 1.697 -1.393; H 3.082 3.208 -2.236; H 1.625 4.824 -0.508; H -0.088 3.048 0.736; O -0.908 -1.545 0.419; H -0.444 -2.028 1.118; H 2.177 0.866 -1.882", "its_clusters_with_outer_waters": [{"hydrogen_bonds_given_to_the_outer_waters": 1, "hydrogen_bonds_taken_from_them": 2, "ωB97M-V_charge_on_them_e": -0.12, "B3LYP-D4_bonds_to_the_centre_Å": {"ring N of C₃H₄N₂": [1.883], "OH": [1.854]}, "ωB97M-V_chemical_potential_less_that_with_no_outer_waters_kJ_per_mol": -2.7}], "the_first_cluster's_B3LYP-D4_atoms_Å": "Cu 0.000 0.000 0.000; C 2.777 2.903 -0.208; C 2.373 3.167 1.099; C 1.371 2.220 1.362; N 1.183 1.437 0.286; N 2.045 1.868 -0.657; H 3.525 3.375 -0.842; H 2.752 3.936 1.767; H 0.781 2.063 2.264; O -1.140 -1.419 -0.350; H -1.703 -1.646 0.404; H 2.065 1.388 -1.589; O 1.991 0.506 -3.023; H 2.218 -0.446 -2.896; H 1.104 0.472 -3.455; O 2.114 -5.043 -0.490; H 1.362 -4.498 -0.833; H 1.852 -5.964 -0.641; O 2.314 -2.223 -2.834; H 1.571 -2.593 -2.293; H 3.078 -2.812 -2.632; O -0.403 0.097 -4.359; H -1.105 -0.251 -3.757; H -0.022 -0.716 -4.760; O 4.207 -4.086 -1.997; H 3.503 -4.528 -1.458; H 4.438 -4.729 -2.684; O -3.217 -5.380 -4.593; H -3.897 -5.031 -5.191; H -3.719 -5.763 -3.855; O -4.914 -0.183 -2.559; H -5.134 0.414 -3.291; H -5.562 -0.902 -2.631; O 0.216 -3.373 -1.499; H -0.294 -2.672 -0.993; H -0.348 -3.581 -2.277; O -1.385 -3.462 -3.770; H -1.865 -2.655 -3.461; H -2.065 -4.116 -4.051; O 0.744 -2.382 -5.122; H 1.409 -2.364 -4.394; H -0.027 -2.861 -4.730; O -2.281 -1.104 -2.728; H -1.935 -1.187 -1.792; H -3.209 -0.788 -2.663; O 1.722 -3.640 -7.359; H 1.368 -3.172 -6.563; H 1.712 -2.972 -8.061"}], "run_times": ["a search by a learned potential (OrbMol-v2, with a cheap continuum), with single points by B3LYP-D4 in C-PCM water in PySCF, 4 runs (3 to 16 atoms): 18 to 194 s each on 8 vCPUs (AMD EPYC).", "relaxation of the likeliest forms by B3LYP-D4 in C-PCM water, in PySCF, 4 runs (3 to 13 atoms): 17 to 305 s each on 4 vCPUs (AMD EPYC).", "a search by a learned potential (OrbMol-v2, with a cheap continuum), with single points and forces by B3LYP-D4 in C-PCM water in PySCF, 3 runs (13 to 18 atoms): 83 to 224 s each on 8 vCPUs (AMD EPYC, Intel Xeon).", "vibrations by B3LYP-D4 in C-PCM water, in PySCF, 6 runs (3 to 13 atoms): 5 to 240 s each on 4 vCPUs (AMD EPYC, Intel Xeon).", "def2-TZVPD single points in PySCF, in four functionals in SMD water, and in ωB97M-V also in C-PCM and a vacuum, 7 runs (3 to 13 atoms): 11 to 311 s each on 4 vCPUs (AMD EPYC, Intel Xeon).", "a search of outer waters by a learned potential (OrbMol-v2, with a cheap continuum), 8 runs (44 to 49 atoms): 581 to 992 s each on 32 vCPUs (AMD EPYC, Intel Xeon).", "relaxation with outer waters by B3LYP-D4 in C-PCM water, in PySCF, 8 runs (44 to 49 atoms): 387 to 585 s each on 16 vCPUs (AMD EPYC, Intel Xeon).", "def2-TZVPD single points in PySCF, in three functionals in SMD water, 8 runs (44 to 49 atoms): 518 to 1,025 s each on 16 vCPUs (AMD EPYC).", "vibrations with outer waters by B3LYP-D4 in C-PCM water, in PySCF, 9 runs (44 to 49 atoms): 1,102 to 1,466 s each on 32 vCPUs (AMD EPYC).", "relaxation of the likeliest forms by B3LYP-D4 in C-PCM water, in PySCF, 2 runs (15 to 18 atoms): 252 to 338 s each on 8 vCPUs (AMD EPYC).", "a search for forms with more bound waters by a learned potential (OrbMol-v2, with a cheap continuum), with single points by B3LYP-D4 in C-PCM water in PySCF (18 atoms): 101 s on 8 vCPUs (Intel Xeon)."]}